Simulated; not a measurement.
{"formula": "MgCr2O4", "space_group": "Fd-3m", "property": "relaxed structure and ground state", "method": {"name": "optB88-vdW", "program": "VASP 6.6.1", "in_general": "The crystal is relaxed with density functional theory in VASP, a plane-wave PAW code, using optB88-vdW, a nonlocal van der Waals functional, with spin. DFT starts from a learned potential's guess (PET-MAD or PET-OMat) where that lies near the starting structure, and from the starting structure too where the guess goes far. A few collinear magnetic orders are tried wherever a moment survives, and the relaxation keeps the starting symmetry unless such an order lowers it. All this is at 0 K, for perfectly ordered crystals, without zero-point energy, spin–orbit coupling or a Hubbard U. VASP gives the energies, forces and stresses, and our own optimiser moves the atoms and the cell, with the stress corrected for the finite cutoff.", "caveats": ["This functional's exchange is a GGA's, which makes a magnetic insulator's gap far too narrow, or closes it. In our test rev-vdW-DF2 gave NiCl₂ 1.0 eV, where HSE06 gave 4.2."]}, "notes": ["This functional's exchange is a GGA's, which makes a magnetic insulator's gap far too narrow, or closes it. In our test rev-vdW-DF2 gave NiCl₂ 1.0 eV, where HSE06 gave 4.2."], "values": {"volume_Å3_per_atom": 10.44, "density_g_per_cm3": 4.37, "formation_energy_eV_per_atom": -2.502, "band_gap_eV": 1.82, "least_direct_gap_eV": 1.82, "magnetic_order": "antiferromagnetic", "net_spin_moment_μB_per_formula_unit": 0.0, "largest_atomic_spin_moment_μB": 2.35}, "structure": {"origin_choice": 2, "cell": {"a": 8.361}, "sites": [["Mg", "8a", 0.125, 0.125, 0.125], ["Cr", "16d", 0.5, 0.5, 0.5], ["O", "32e", 0.2608, 0.2608, 0.2608]], "relaxed_in": "optB88-vdW", "starting_structure": "a measured one from the Crystallography Open Database", "before_relaxation": {"space_group": "Fd-3m", "origin_choice": 2, "cell": {"a": 8.327}, "sites": [["Mg", "8a", 0.125, 0.125, 0.125], ["Cr", "16d", 0.5, 0.5, 0.5], ["O", "32e", 0.2589, 0.2589, 0.2589]]}}, "measured": ["Measured at an unlisted temperature: a = 8.329 Å (Tarantino et al., IUCrJ, 2016; COD 1543900). The relaxed volume is 1.2% larger. In the measured cell, the relaxed fractional coordinates put every atom within 0.01 Å of its measured place.", "The calculation began from the structure of COD 1533115 (Ehrenberg et al., Powder Diffraction 17, 230, 2002)."], "notes_on_the_results": {"notes": ["Relaxed MgCr₂O₄: space group Fd-3m, 14 atoms in the primitive cell, 10.44 Å³ per atom, 4.37 g/cm³", "Neighbours: Mg has 4 O at 1.97 Å [MgO₄ tetrahedron]. Cr has 6 O at 2.00 Å [CrO₆ octahedron, angles 85 to 95°]. O has 1 Mg at 1.97 Å and 3 Cr at 2.00 Å. The shortest Cr–Cr distance is 2.96 Å, Mg–Cr 3.47 Å and Mg–Mg 3.62 Å.", "Formation energy: −2.502 eV per atom, from hcp Mg (space group P6_3/mmc), antiferromagnetic bcc Cr (space group Im-3m) and O₂ molecules.", "Magnetism: antiferromagnetic, with no net moment. Spins are opposed in 2/3 of the Cr–Cr pairs at 2.96 Å. The spins form (210) layers 0.9 Å apart, two up and two down. The moments within atomic spheres, whose radii are about 0.4 of each atom's shortest bond and so grow with it, are Cr ±2.35 μB.", "This is the lowest state found from six collinear starts. On the structure relaxed from parallel spins, rougher runs with fewer k-points give the states these energies in meV per Cr, by the share of Cr–Cr pairs that are opposed: this order (2/3 at 2.97 Å and 1/3 at 5.14 Å), −60; 2/3 at 2.97 Å and 2/3 at 5.14 Å, −57; half at 2.97 Å and half at 5.14 Å, −44; 1/3 at 2.97 Å and 2/3 at 5.14 Å, −32; parallel, 0. With each relaxed and with the full k-points, this state lies 69 meV per Cr below parallel spins. The list leaves out the state without moments, which lies at +1293.", "This order strains the crystal by up to 0.6% and shifts atoms by up to 0.02 Å, which is averaged out in the structure above.", "Band gap (optB88-vdW): 1.82 eV, direct. That is in the zone of the magnetic cell, which is twice as large as the crystal's primitive cell and folds its bands."]}, "run_times": {"this_calculation": ["The learned potential PET-OMat, first guess at the structure, which DFT may not use (14 atoms): 10 s on 4 vCPUs (Intel Xeon).", "VASP, optB88-vdW single point, 7 runs (14 atoms): from 36 s (3×3×3 k-mesh, spin-polarised, light settings) to 94 s (5×5×5 k-mesh, spin-polarised) on 16 vCPUs, summing to 5.8 min.", "VASP, optB88-vdW single point, 4 runs (28 atoms, spin-polarised): from 2.6 min (32 k-points, light settings) to 5.0 min (64 k-points) on 32 vCPUs, summing to 13 min.", "The learned potential PET-OMat, finite-difference Hessian to precondition DFT's relaxation, 3 runs: from 7 s (14 atoms) to 9 s (28 atoms) on 4 vCPUs (Intel Xeon), summing to 25 s.", "VASP, optB88-vdW relaxation (14 atoms, 3×3×3 k-mesh, spin-polarised, 4 steps): 2.5 min on 16 vCPUs (AMD EPYC).", "VASP, optB88-vdW relaxation, 2 runs (28 atoms, 3×3×3 k-mesh, spin-polarised, 4 steps): 5.3 to 7.7 min each on 32 vCPUs (AMD EPYC).", "VASP, optB88-vdW single point with band energies (28 atoms, 64 k-points, bands at 83 k-points, spin-polarised): 17 min on 32 vCPUs (AMD EPYC).", "Together these used 25 vCPU-hours."]}}